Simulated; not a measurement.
{"formula": "Ca4NiO6", "space_group": "R-3c", "property": "point defect", "of": {"defect": "Ni vacancy"}, "method": {"name": "r²SCAN supercell at one k-point, searched from several starting structures in PBEsol, corrected for its size, and set against HSE06's band edges", "program": "VASP 6.6.1, with our DFT code for the band edges and the permittivity, and pydefect 0.10.1 for the correction"}, "notes": ["Charges from +2 to −4 were calculated, in a supercell of 88 atoms whose images lie 11.1 Å apart. There, at one mean-value k-point, away from Γ, VASP relaxed 43 defect structures with PBEsol, and then, with r²SCAN, the best at each charge that the defect held. A relaxation stops, often at its first step in the second functional, once it is predicted to gain under 4 meV more in the first or 8 meV in the second, and that gain is counted. One that runs out of steps may have up to 50 meV left. The size correction (after Kumagai and Oba) uses a static permittivity of 15.2 to 16.2 by axis.", "The remaining notes are on the crystal's structure and ground state.", "The gap in r²SCAN is typically 20 to 30% too narrow, by our tests."], "caution": "Some of these results are doubtful; see the notes after them.", "values": {"stable_charges": null, "transition_levels": null, "formation_energy_with_fermi_level_at_valence_band_top_eV": null, "formation_energy_with_fermi_level_in_mid_gap_eV": null}, "structure": {"cell": {"a": 9.093, "c": 11.075}, "sites": [["Ca", "6a", 0, 0, 0.25], ["Ca", "18e", 0.3714, 0, 0.25], ["Ni", "6b", 0, 0, 0], ["O", "36f", 0.0296, 0.1846, 0.4006]], "relaxed_in": "r²SCAN", "starting_structure": "a guess, made by putting other elements into another crystal's structure, and relaxing or resizing it with learned potentials"}, "ground_state": {"method": "r²SCAN", "program": "our DFT code", "energy_above_hull_meV_per_atom": 0, "magnetic_order": "none"}, "notes_on_the_results": {"notes": ["The band edges are HSE06's, by our DFT code, 3.0 eV apart. Aligned by the mean electrostatic potential, HSE06's valence-band top lies 0.81 eV below r²SCAN's, and its conduction-band bottom 0.51 eV above r²SCAN's, whose gap is 1.72 eV with the supercell's settings. Unless it is said below, a deep level stays put while those edges move, so its depth changes by that edge's shift.", "The defect's levels aren't settled, since at a charge of −1 a run didn't finish or didn't settle.", "The study goes on without counting those runs of the defect, so none of the numbers below is settled. As the Fermi level rises through the gap, the defect's charge goes from +2 to +1, then 0, then −1, then −2, then −3, then −4. (+2/+1) lies 0.14 eV above the valence-band top and 2.90 eV below the conduction-band bottom. (+1/0) lies 1.12 eV above the valence-band top and 1.92 eV below the conduction-band bottom. (0/−1) lies 1.37 eV above the valence-band top and 1.67 eV below the conduction-band bottom. (−1/−2) lies 1.61 eV above the valence-band top and 1.43 eV below the conduction-band bottom. (−2/−3) lies 1.90 eV above the valence-band top and 1.14 eV below the conduction-band bottom. (−3/−4) lies 2.07 eV above the valence-band top and 0.97 eV below the conduction-band bottom.", "At a charge of −4, its 6 nearest O (at first 1.91 Å away) move about 0.3 Å outwards. At a charge of −3, with one unpaired electron and 74% of the atoms' spin on six O, its 6 nearest O (at first 1.91 Å away) move about 0.3 Å outwards. At a charge of −2, with two unpaired electrons and 75% of the atoms' spin on six O, its 6 nearest O (at first 1.91 Å away) move about 0.25 Å outwards. At a charge of −1, with three unpaired electrons and 75% of the atoms' spin on six O, its 6 nearest O (at first 1.91 Å away) move about 0.25 Å outwards. At a charge of 0, with four unpaired electrons and 78% of the atoms' spin on six O, its 6 nearest O (at first 1.91 Å away) move about 0.2 Å outwards.", "Formation energy, not settled: 5.39 eV with the Fermi level in mid-gap (4.28 eV at the valence-band top and 0.32 eV at the conduction-band bottom), with a chemical potential, counted from the element at 0 K, of −1.78 eV for Ni, in equilibrium with solid CaO from the Materials Project and solid Ca₃Ni₂O₆ (structure by analogy). By these energies the crystal can't form from O₂ at 1000 K and 1 bar (−1.10 eV for O), so the growth that needs the least of that gas is taken, whether or not it is the best.", "At a charge of −2 the defect can capture a hole from the valence-band top, which frees 1.61 eV. Its luminescence isn't settled, since its levels aren't, so these numbers are only for information. The atoms then move, by 0.9 amu^½ Å in mass-weighted distance, and give 0.34 eV to phonons, so the emission peaks at 1.28 eV. Of that relaxation, 0.24 eV is the correction for the cell's size, mostly for the ions' polarisation beyond it. The motion and its forces are only those within the cell. By the forces that set off that motion, the phonons' mean energy is 39 meV, and so the Huang–Rhys factor is 8.7. That makes the band 0.27 eV wide at half its height in the cold, and 0.34 eV at 300 K. The two states' parabolas cross 1.2 eV up, which is the classical barrier to capture without light. Any error in HSE06's gap passes into these energies.", "At a charge of −1 at least one starting structure didn't settle, or rearranged the whole cell, and is left out. At a charge of −2 or above, the vacancy's holes can bond the anions around it in many ways. So further starting structures brought those anions together, or moved one towards the empty site. The most promising new structures, if any, were also relaxed in r²SCAN, and count where it finds them clearly lower. A still lower one isn't ruled out. That near the valence-band top, and at so high a charge, (+2/+1) may not lie in the gap at all, given the error of the correction for the cell's size.", "Each charge's spin was chosen at a k-point that splits degenerate levels, and in PBEsol unless another came close there, so a higher one may be the true one. The host's Ni may turn high-spin beside a defect, which wasn't sought, so lower states may have been missed."], "on_the_method": {"known_error": "This sort of defect wasn't checked systematically, but donors' levels deeper than 0.1 eV were 0.4 eV from measured ones on average, and anion vacancies' 0.6 eV; formation energies were 0.5 eV off for Schottky and Frenkel pairs, nearly all in halides, and a like calculation of neutral oxygen vacancies was 0.8 eV off."}}, "run_times": {"this_property": ["Our DFT code, r²SCAN single point (22 atoms, 32 k-points): 10 s on 4 vCPUs (Intel Xeon).", "Our DFT code, HSE06 single point (22 atoms, 32 k-points): 48 s on 16 vCPUs (Intel Xeon).", "Our DFT code, r²SCAN single point with band energies (22 atoms, 108 k-points, bands at 4 k-points): 24 s on 4 vCPUs (Intel Xeon).", "Our DFT code, r²SCAN DFPT Γ-point phonons, permittivity and Born charges with their ground state (22 atoms, 54 k-points, further k-points of its own for the field's response): 97 s on 16 vCPUs (Intel Xeon).", "pydefect, finite-size charge corrections, 46 runs: 1 to 4 s each on 4 vCPUs, summing to 1.7 min.", "Its runs, timed or not, include those on the perfect crystal, and any on an element, but not those behind its hull of competing phases."]}}